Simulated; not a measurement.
{"formula": "K2Ag4S3", "space_group": "C2/m", "property": "point defect", "of": {"defect": "Tb on Ag's site", "site": ["Ag", "4i", 0.4777, 0, 0.8677]}, "method": {"name": "DD-RSH-CAM supercell at one k-point, with the atoms held where r²SCAN left them after a search in PBEsol, and corrected for its size, with the 4f electrons of Tb held in the core, as many as Tb³⁺ has", "program": "VASP 6.6.1, with our DFT code for the band gap and the permittivities, and pydefect 0.10.1 for the correction", "known_error": "This sort of defect wasn't checked systematically, but donors' levels deeper than 0.1 eV were 0.4 eV from measured ones on average, and anion vacancies' 0.2 eV; any level at which the 4f shell of Tb gains or loses an electron is missing, and so is any charge that needs one."}, "notes": ["Only the nearest neighbours are listed, so longer bonds may be left out.", "A shallow level's depth isn't the hybrid's own, since the model takes its mass and permittivity from the study in r²SCAN.", "The remaining notes are on the crystal's structure and ground state.", "r²SCAN puts Cu's and Ag's filled d levels too high, so such a compound's gap is typically 0.6 to 1.1 eV too narrow, and can close."], "caution": "Some of these results are doubtful; see the notes after them.", "structure": {"cell": {"a": 17.573, "b": 4.265, "c": 11.586, "beta": 108.25}, "sites": [["K", "4i", 0.1679, 0, 0.3404], ["K", "4i", 0.3134, 0, 0.1587], ["Ag", "4i", 0.092, 0, 0.0111], ["Ag", "4i", 0.0888, 0, 0.5848], ["Ag", "4i", 0.4777, 0, 0.8677], ["Ag", "4i", 0.4868, 0, 0.6223], ["S", "4i", 0.0332, 0, 0.7753], ["S", "4i", 0.3378, 0, 0.886], ["S", "4i", 0.354, 0, 0.4595]], "relaxed_in": "r²SCAN", "starting_structure": "a measured one from the Crystallography Open Database"}, "values": {"host_band_gap_eV": 1.28, "stable_charges": [2, 1, 0], "further_charges_may_be_stable": true, "transition_levels": [{"charges": "+2/+1", "above_valence_band_eV": 1.2, "below_conduction_band_eV": 0.09, "kind": "shallow donor"}, {"charges": "+1/0", "above_valence_band_eV": 1.26, "below_conduction_band_eV": 0.02, "kind": "shallow donor"}]}, "ground_state": {"method": "r²SCAN", "program": "our DFT code", "energy_above_hull_meV_per_atom": 0, "magnetic_order": "none"}, "notes_on_the_results": {"notes": ["Those differ slightly, which adds to the error of any difference between the runs, and can by itself fail a check.", "Charges from +2 to 0 were calculated, in a supercell of 54 atoms whose images lie 10.9 Å apart. There, at one mean-value k-point, away from Γ, VASP relaxed twelve defect structures with PBEsol, and then, with r²SCAN, the best at each charge that the defect held. A relaxation stops, often at its first step in the second functional, once it is predicted to gain under 4 meV more in the first or 8 meV in the second, and that gain is counted. One that runs out of steps may have up to 50 meV left. The size correction (after Kumagai and Oba) uses a static permittivity of 8 to 22 by axis, from our DFT code's perturbation theory with r²SCAN. That functional gives this crystal a direct gap of only 0.38 eV, so the permittivity is a rough one, from a coarse k-mesh that avoids the points of high symmetry. Of two sites it is on the one that is lowest at a charge of +2, by 0.05 eV in PBEsol. Its other charges were started only there, and on another site its levels may differ. Of the four sites that Ag has, only three were calculated.", "VASP then ran DD-RSH-CAM on two of the defect's structures and on the perfect cell, with the atoms held. Those are the states that were stable in r²SCAN or might become so, and the hybrid hasn't tested any other charge. The valence-band top is the perfect cell's highest level, moved by r²SCAN's step from its k-point to the true top, and the gap of 1.3 eV is DD-RSH-CAM's by our DFT code. DD-RSH-CAM's share of exact exchange falls from 100% at short range to 15% at long range, which is the inverse of the crystal's electronic permittivity, and is half way between at 0.4 Å.", "As the Fermi level rises through the gap, the defect's charge goes from +2 to +1, then 0. (+2/+1) is shallow: no deeper state of its electron was found, and a hydrogen-like model with a calculated band mass of 0.32 free-electron masses binds it by roughly 0.088 eV. (+1/0) is shallow: no deeper state of its electron was found, and a hydrogen-like model with a calculated band mass of 0.32 free-electron masses binds it by roughly 0.022 eV. No negative state was found to be stable in the gap.", "Counting from the valence-band top, the study from r²SCAN's energies, in HSE06's gap of 0.9 eV, has (+2/+1) shallow, about 0.088 eV from the conduction-band bottom by a hydrogen-like model; (+1/0) shallow, about 0.022 eV from the conduction-band bottom by a hydrogen-like model.", "At a charge of +2, it has 4 S at 2.61 to 2.74 Å and 4 Ag at 3.00 to 3.19 Å, where Ag had 3 S at 2.53 to 2.70 Å and 6 Ag at 2.90 to 3.04 Å (of which 2 Ag are now 3.47 Å away), and lies 0.4 Å off the site, and one S atom has moved 0.7 Å towards the defect's site.", "In DD-RSH-CAM some of the charge is in a band at a charge of +1, so that state is left out.", "It didn't settle on every site, so a lower one may have been missed. The 4f electrons of Tb are held in the core, so any band edge, level or trapping that they would bring is left out. No run was made at a negative charge, since the search stops where PBEsol shows no level of the defect's own for more electrons, so such a state isn't ruled out.", "These further numbers aren't settled. A state at a charge of +1 isn't counted, since some of the charge is in a band. If it is counted, then by DD-RSH-CAM's own states, at +2 and +1, (+2/+1) lies 0.01 eV inside the conduction band. The energy of so spread an electron depends on the cell. At its one k-point, the perfect crystal's lowest empty level lies 0.50 eV above the conduction-band bottom, and the electron gains up to 0.25 eV by exchange with itself."]}, "run_times": {"this_property": ["Our DFT code, r²SCAN DFPT permittivity and Born charges with their ground state (18 atoms, 120 k-points, further k-points of its own for the field's response): 4.6 min on 16 vCPUs (Intel Xeon).", "Our DFT code, RPA@r²SCAN dielectric matrix at one q-point with its ground state (18 atoms, 3 k-points, 1,720 empty bands, 150 eV screening cutoff): 27 s on 16 vCPUs (AMD EPYC).", "Our DFT code, DD-RSH-CAM single point (18 atoms, 60 k-points): 2.8 min on 32 vCPUs (Intel Xeon).", "Our DFT code, r²SCAN single point (18 atoms, 36 k-points): 22 s on 4 vCPUs (Intel Xeon).", "Our DFT code, HSE06 single point, 2 runs (18 atoms, 60 k-points): 3.1 to 3.4 min each on 32 vCPUs (Intel Xeon).", "Our DFT code, r²SCAN single point with band energies (18 atoms, 60 k-points, bands at 4 k-points): 51 s on 4 vCPUs (Intel Xeon).", "Our DFT code, r²SCAN DFPT permittivity and Born charges with their ground state (18 atoms, 25 k-points): 9.2 min on 16 vCPUs (Intel Xeon).", "Our DFT code, r²SCAN DFPT Γ-point phonons with their ground state (18 atoms, 25 k-points): 14 min on 16 vCPUs (AMD EPYC).", "pydefect, finite-size charge corrections, 10 runs: 2 to 3 s each on 4 vCPUs, summing to 23 s.", "Its runs, timed or not, include those on the perfect crystal, and the semilocal search for the defect's structures."]}}